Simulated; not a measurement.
{"material": "amorphous Hf₀.₈La₀.₂O₁.₉ on Si", "family": "amorphous insulators on silicon, germanium and other cubic channels", "design": {"channel": "Si", "host": "Hf", "guest": "La", "share": 0.2, "nitrogen": 0}, "what": "one periodic stack of amorphous Hf₀.₈La₀.₂O₁.₉ and Si(001), with two interfaces", "formula": "Hf32La8O92Si88", "method": "A stack is periodic, with two abrupt interfaces on Si(001), and has no native oxide, interlayer, hydrogen or fixed charge. The insulator has just enough extra anions to take the electrons of the faces' cut bonds. The insulator was melted and quenched between the faces by the learned potential PET-MAD, with every mass set to 25 u, under restraints that keep the channel whole, its back bonds free of anions, the anions apart and the film unpolarised. Then r²SCAN relaxed it for up to about eight steps at one k-point, with the channel's inner planes held, and lined up the two sides by the potentials at their atoms. The insulator's edges are medians over 6 cells of the glass alone, which PET-MAD quenched and r²SCAN relaxed. They are from PBE0 with 1/ε∞ of exact exchange, in one snapshot of PET-MAD's zero-point and 300 K vibrations. The channel's edges are HSE06's at r²SCAN's lattice, with the valence edge raised as spin–orbit coupling raises r²SCAN's. The code is our DFT code, but for the channel's lattice and spin–orbit shift and the glass's ε∞, which are VASP's.", "check_against_measurements": {"summary": "This method failed its check, against internal photoemission from one group on 12 channels and photoemission from seven groups on silicon. Between channels, a change in the insulator's conduction edge over the channel's valence edge was 0.68 eV off (root mean square), where 0.5 was allowed and predicting no change gives 0.70. A change of insulator was 0.69 eV off for electrons, against 0.64, and 0.87 for holes, against 0.92. Without silica, both were about twice as far off as predicting no change. Against internal photoemission, the conduction edges of insulators other than silica lay 0.5 eV too low on silicon, on average, and 0.5 eV too high on germanium. Barriers for holes were 0.7 eV too high on average, and Al₂O₃'s and HfO₂'s on silicon 0.9 to 2.3 eV too high. Nine of the alloy channels weren't compared, SiGe among them. The channel's gap, which the barrier for electrons subtracts, is unchecked, as are the density, the permittivity and the bonds.", "properties": {}}, "caveats": ["The potential feels no long-range field, and it sets where the ions near the interface end up, and so the interface's dipole. Melting eight pairs again in r²SCAN moved their mean barriers by up to 0.7 eV, and the standard errors leave that out.", "A stack has a gap if r²SCAN gives it over 0.3 eV at its one k-point. The others are averaged in, and the mean is unsound if they are the majority.", "By our own rule, a cell is partly crystallised if its cations' strongest Bragg peak is over half a perfect crystal's. Glassy ones have 0.15 to 0.4 of it, and some lie between.", "The hybrid's gaps of these glasses can miss those of real films by about 2 eV either way. Silica's is 9.9 eV against a measured 8.9 (Afanas'ev and Stesmans, 2000)."], "against_photoemission": "This very pair wasn't compared. In the check's HfO₂ on Si, the insulator's conduction edge over the channel's valence edge is 0.65 eV below the median of 3 series of measurements (whose values span 0.1 eV), and the barrier for holes is 1.12 eV above the median of 6 series of measurements (whose values span 0.6 eV). In the check's Hf₀.₉Si₀.₁O₂ on Si, the insulator's conduction edge over the channel's valence edge is 0.25 eV below one group's measured value, and the barrier for holes is 0.63 eV above one group's measured value. This design may miss by another amount.", "this_stack": {"electron_barrier_ev": 1.687, "hole_barrier_ev": 3.419, "r2scan_gap_at_one_k_point_ev": 1.271}, "mean_of_all_stacks": {"electron_barrier_ev": 1.648, "hole_barrier_ev": 3.462, "percent_with_a_gap": 100.0}, "partly_crystallised": false, "strongest_bragg_peak_of_the_cations": 0.226, "mean_atom_of_the_channel_faces": {"bonds_to_insulator_anions": 2.0, "bonds_to_insulator_cations": 0.0, "bonds_along_the_face": 0.0, "share_with_under_four_bonds": 0.0}, "largest_force_left_ev_angstrom": 0.081, "quench_ps": 14.1, "structure_from_learned_potential": {"lattice_angstrom": [[10.88, 0.0, 0.0], [0.0, 10.88, 0.0], [0.0, 0.0, 31.176]], "sites_fractional": [["Si", 0.0229, 0.0174, 0.4308], ["Si", 0.232, 0.2249, 0.4377], ["Si", 0.0223, 0.5241, 0.4379], ["Si", 0.2256, 0.7342, 0.436], ["Si", 0.5178, 0.016, 0.436], ["Si", 0.7193, 0.2357, 0.4372], ["Si", 0.5115, 0.5161, 0.4356], ["Si", 0.721, 0.7221, 0.4398], ["Si", 0.1271, 0.3756, 0.3955], ["Si", 0.375, 0.1235, 0.3931], ["Si", 0.1242, 0.8716, 0.3895], ["Si", 0.3721, 0.6279, 0.3934], ["Si", 0.62, 0.3762, 0.3919], ["Si", 0.8721, 0.1314, 0.3946], ["Si", 0.6249, 0.8704, 0.3946], ["Si", 0.8729, 0.625, 0.3955], ["Si", 0.9992, 0.2538, 0.3503], ["Si", 0.2521, 0.9984, 0.3485], ["Si", 0.9943, 0.748, 0.3489], ["Si", 0.2509, 0.4983, 0.35], ["Si", 0.4974, 0.2496, 0.3488], ["Si", 0.751, 0.9994, 0.3507], ["Si", 0.4982, 0.7509, 0.3495], ["Si", 0.7513, 0.4994, 0.3499], ["Si", 0.125, 0.125, 0.3053], ["Si", 0.375, 0.375, 0.3053], ["Si", 0.125, 0.625, 0.3053], ["Si", 0.375, 0.875, 0.3053], ["Si", 0.625, 0.125, 0.3053], ["Si", 0.875, 0.375, 0.3053], ["Si", 0.625, 0.625, 0.3053], ["Si", 0.875, 0.875, 0.3053], ["Si", 0.0, 0.0, 0.2617], ["Si", 0.25, 0.25, 0.2617], ["Si", 0.0, 0.5, 0.2617], ["Si", 0.25, 0.75, 0.2617], ["Si", 0.5, 0.0, 0.2617], ["Si", 0.75, 0.25, 0.2617], ["Si", 0.5, 0.5, 0.2617], ["Si", 0.75, 0.75, 0.2617], ["Si", 0.125, 0.375, 0.2181], ["Si", 0.375, 0.125, 0.2181], ["Si", 0.125, 0.875, 0.2181], ["Si", 0.375, 0.625, 0.2181], ["Si", 0.625, 0.375, 0.2181], ["Si", 0.875, 0.125, 0.2181], ["Si", 0.625, 0.875, 0.2181], ["Si", 0.875, 0.625, 0.2181], ["Si", 0.0, 0.25, 0.1745], ["Si", 0.25, 0.0, 0.1745], ["Si", 0.0, 0.75, 0.1745], ["Si", 0.25, 0.5, 0.1745], ["Si", 0.5, 0.25, 0.1745], ["Si", 0.75, 0.0, 0.1745], ["Si", 0.5, 0.75, 0.1745], ["Si", 0.75, 0.5, 0.1745], ["Si", 0.125, 0.125, 0.1309], ["Si", 0.375, 0.375, 0.1309], ["Si", 0.125, 0.625, 0.1309], ["Si", 0.375, 0.875, 0.1309], ["Si", 0.625, 0.125, 0.1309], ["Si", 0.875, 0.375, 0.1309], ["Si", 0.625, 0.625, 0.1309], ["Si", 0.875, 0.875, 0.1309], ["Si", 0.9997, 0.0026, 0.0835], ["Si", 0.2497, 0.2505, 0.0882], ["Si", 0.0005, 0.5005, 0.0863], ["Si", 0.25, 0.7525, 0.0837], ["Si", 0.5005, 0.0004, 0.0877], ["Si", 0.7535, 0.2503, 0.0837], ["Si", 0.498, 0.5033, 0.09], ["Si", 0.7541, 0.7454, 0.0867], ["Si", 0.1342, 0.3827, 0.0444], ["Si", 0.3778, 0.1285, 0.0453], ["Si", 0.1288, 0.8807, 0.0367], ["Si", 0.3848, 0.6244, 0.0433], ["Si", 0.6223, 0.388, 0.0458], ["Si", 0.8817, 0.1315, 0.0351], ["Si", 0.6268, 0.8746, 0.0458], ["Si", 0.8792, 0.6207, 0.04], ["Si", 0.0421, 0.2496, 0.9956], ["Si", 0.2462, 0.0308, 0.9963], ["Si", 0.9811, 0.768, 0.9953], ["Si", 0.2767, 0.4866, 0.999], ["Si", 0.4796, 0.2806, 0.0052], ["Si", 0.7598, 0.9765, 0.999], ["Si", 0.5267, 0.7333, 1.0], ["Si", 0.7241, 0.5195, 0.9967], ["O", 0.6274, 0.4659, 0.7364], ["Hf", 0.6359, 0.3947, 0.5962], ["Hf", 0.8757, 0.3589, 0.5223], ["O", 0.2832, 0.8033, 0.4769], ["Hf", 0.1553, 0.4426, 0.5971], ["Hf", 0.9745, 0.2203, 0.8939], ["O", 0.5307, 0.5362, 0.5682], ["O", 0.843, 0.0752, 0.6357], ["O", 0.2715, 0.7824, 0.5735], ["Hf", 0.2505, 0.1299, 0.9035], ["La", 0.0774, 0.5445, 0.9026], ["O", 0.3523, 0.4645, 0.713], ["O", 0.4507, 0.7748, 0.9588], ["O", 0.4776, 0.9774, 0.4849], ["O", 0.818, 0.183, 0.9209], ["O", 0.1928, 0.7469, 0.8614], ["O", 0.2982, 0.7651, 0.7426], ["O", 0.2685, 0.5483, 0.6335], ["O", 0.6532, 0.6533, 0.9796], ["Hf", 0.6954, 0.8885, 0.8405], ["Hf", 0.1648, 0.1914, 0.8084], ["O", 0.6245, 0.2942, 0.8722], ["Hf", 0.6561, 0.6669, 0.5339], ["Hf", 0.9874, 0.0364, 0.5303], ["O", 0.2444, 0.0558, 0.8448], ["O", 0.9365, 0.5262, 0.659], ["O", 0.5262, 0.2948, 0.5532], ["O", 0.7025, 0.7591, 0.7903], ["O", 0.0961, 0.3176, 0.6444], ["O", 0.1573, 0.7495, 0.6705], ["La", 0.0513, 0.9117, 0.8604], ["O", 0.9718, 0.4077, 0.5798], ["O", 0.5819, 0.9798, 0.7928], ["O", 0.4501, 0.697, 0.6452], ["Hf", 0.6236, 0.7375, 0.6709], ["O", 0.9938, 0.891, 0.5737], ["Hf", 0.4404, 0.3494, 0.754], ["O", 0.703, 0.5472, 0.6391], ["O", 0.303, 0.0057, 0.9486], ["O", 0.7311, 0.5103, 0.8199], ["Hf", 0.8252, 0.9108, 0.605], ["O", 0.9701, 0.9545, 0.4738], ["O", 0.5135, 0.6832, 0.7249], ["O", 0.6626, 0.8833, 0.6342], ["Hf", 0.7722, 0.4627, 0.6951], ["O", 0.5586, 0.2098, 0.7447], ["O", 0.0069, 0.2975, 0.7799], ["Hf", 0.3188, 0.6348, 0.6937], ["O", 0.8471, 0.8766, 0.8821], ["O", 0.6174, 0.6131, 0.4557], ["O", 0.2887, 0.2647, 0.4838], ["O", 0.9596, 0.4687, 0.4807], ["O", 0.8412, 0.298, 0.6793], ["O", 0.0643, 0.624, 0.5875], ["O", 0.7345, 0.2942, 0.4851], ["La", 0.416, 0.7044, 0.8927], ["Hf", 0.3855, 0.639, 0.5867], ["O", 0.7449, 0.4417, 0.9531], ["O", 0.5476, 0.5225, 0.8877], ["Hf", 0.6011, 0.1639, 0.8101], ["O", 0.799, 0.0092, 0.55], ["O", 0.6285, 0.05, 0.8648], ["O", 0.7676, 0.2298, 0.7961], ["Hf", 0.7996, 0.86, 0.7451], ["O", 0.2184, 0.5481, 0.9568], ["Hf", 0.8853, 0.5945, 0.6008], ["O", 0.8972, 0.3814, 0.8678], ["O", 0.9322, 0.7662, 0.6395], ["O", 0.1416, 0.5803, 0.7242], ["Hf", 0.3743, 0.3689, 0.5267], ["O", 0.4531, 0.4578, 0.4781], ["O", 0.7486, 0.7634, 0.4888], ["O", 0.1514, 0.2756, 0.8675], ["O", 0.024, 0.3172, 0.949], ["Hf", 0.1164, 0.8027, 0.6091], ["O", 0.9896, 0.1203, 0.8363], ["Hf", 0.9912, 0.6712, 0.6984], ["O", 0.8564, 0.8599, 0.9843], ["Hf", 0.3531, 0.895, 0.5269], ["Hf", 0.5967, 0.5974, 0.7834], ["O", 0.1308, 0.1159, 0.4448], ["Hf", 0.7828, 0.764, 0.9255], ["La", 0.1099, 0.3746, 0.7154], ["O", 0.2608, 0.2859, 0.7626], ["O", 0.041, 0.5485, 0.8227], ["La", 0.6134, 0.1078, 0.5346], ["O", 0.7821, 0.6934, 0.7051], ["O", 0.1258, 0.6281, 0.4506], ["O", 0.8294, 0.6119, 0.8979], ["O", 0.0717, 0.0657, 0.911], ["O", 0.1882, 0.0054, 0.5343], ["O", 0.7665, 0.5122, 0.5516], ["O", 0.8217, 0.0399, 0.7263], ["Hf", 0.435, 0.3868, 0.8653], ["O", 0.9951, 0.725, 0.9452], ["O", 0.5569, 0.2162, 0.9678], ["La", 0.6589, 0.1175, 0.6828], ["O", 0.9595, 0.207, 0.5102], ["O", 0.045, 0.1394, 0.5861], ["O", 0.9038, 0.5049, 0.7406], ["O", 0.8475, 0.9492, 0.8022], ["O", 0.4639, 0.7315, 0.81], ["O", 0.2984, 0.5126, 0.8675], ["La", 0.1905, 0.9442, 0.7116], ["Hf", 0.9263, 0.2402, 0.6215], ["O", 0.1946, 0.9758, 0.6322], ["O", 0.627, 0.8835, 0.7144], ["O", 0.7692, 0.7349, 0.5771], ["O", 0.5999, 0.3045, 0.6478], ["O", 0.6314, 0.7807, 0.8876], ["O", 0.2598, 0.29, 0.5762], ["O", 0.9795, 0.8184, 0.736], ["O", 0.7762, 0.2763, 0.5788], ["O", 0.6889, 0.9879, 0.9532], ["O", 0.378, 0.3789, 0.986], ["O", 0.3842, 0.2508, 0.903], ["O", 0.3829, 0.9873, 0.7274], ["Hf", 0.9058, 0.4444, 0.8044], ["O", 0.4935, 0.7611, 0.544], ["Hf", 0.6477, 0.1483, 0.9193], ["Hf", 0.7242, 0.4579, 0.8884], ["Hf", 0.2327, 0.1018, 0.5862], ["O", 0.6222, 0.1218, 0.4508], ["O", 0.453, 0.4852, 0.7992], ["O", 0.4436, 0.2589, 0.8154], ["La", 0.2424, 0.6245, 0.8032], ["Hf", 0.9049, 0.1207, 0.7776], ["O", 0.4076, 0.0402, 0.5667], ["Hf", 0.4758, 0.857, 0.7563], ["O", 0.09, 0.0781, 0.7613], ["O", 0.1539, 0.1495, 0.9861], ["O", 0.2807, 0.514, 0.5506]]}, "structure_after_r2scan": {"lattice_angstrom": [[10.88, 0.0, 0.0], [0.0, 10.88, 0.0], [0.0, 0.0, 31.176]], "sites_fractional": [["Si", 0.0231, 0.0157, 0.4309], ["Si", 0.2317, 0.2217, 0.4377], ["Si", 0.0221, 0.522, 0.4377], ["Si", 0.2243, 0.7313, 0.436], ["Si", 0.5158, 0.0123, 0.4357], ["Si", 0.7183, 0.2317, 0.4363], ["Si", 0.5125, 0.5113, 0.4363], ["Si", 0.7206, 0.7206, 0.4395], ["Si", 0.1272, 0.3738, 0.3959], ["Si", 0.3741, 0.1214, 0.3931], ["Si", 0.1244, 0.8702, 0.3898], ["Si", 0.3719, 0.6245, 0.3945], ["Si", 0.6201, 0.3741, 0.3919], ["Si", 0.8726, 0.1292, 0.3947], ["Si", 0.6233, 0.8676, 0.3946], ["Si", 0.8726, 0.6237, 0.3958], ["Si", 0.9992, 0.253, 0.3502], ["Si", 0.2511, 0.9973, 0.3483], ["Si", 0.9941, 0.7473, 0.3488], ["Si", 0.2503, 0.4971, 0.35], ["Si", 0.4967, 0.2479, 0.3486], ["Si", 0.7499, 0.9983, 0.3506], ["Si", 0.4965, 0.7482, 0.3495], ["Si", 0.7509, 0.4989, 0.3497], ["Si", 0.125, 0.125, 0.3053], ["Si", 0.375, 0.375, 0.3053], ["Si", 0.125, 0.625, 0.3053], ["Si", 0.375, 0.875, 0.3053], ["Si", 0.625, 0.125, 0.3053], ["Si", 0.875, 0.375, 0.3053], ["Si", 0.625, 0.625, 0.3053], ["Si", 0.875, 0.875, 0.3053], ["Si", 0.0, 0.0, 0.2617], ["Si", 0.25, 0.25, 0.2617], ["Si", 0.0, 0.5, 0.2617], ["Si", 0.25, 0.75, 0.2617], ["Si", 0.5, 0.0, 0.2617], ["Si", 0.75, 0.25, 0.2617], ["Si", 0.5, 0.5, 0.2617], ["Si", 0.75, 0.75, 0.2617], ["Si", 0.125, 0.375, 0.2181], ["Si", 0.375, 0.125, 0.2181], ["Si", 0.125, 0.875, 0.2181], ["Si", 0.375, 0.625, 0.2181], ["Si", 0.625, 0.375, 0.2181], ["Si", 0.875, 0.125, 0.2181], ["Si", 0.625, 0.875, 0.2181], ["Si", 0.875, 0.625, 0.2181], ["Si", 0.0, 0.25, 0.1745], ["Si", 0.25, 0.0, 0.1745], ["Si", 0.0, 0.75, 0.1745], ["Si", 0.25, 0.5, 0.1745], ["Si", 0.5, 0.25, 0.1745], ["Si", 0.75, 0.0, 0.1745], ["Si", 0.5, 0.75, 0.1745], ["Si", 0.75, 0.5, 0.1745], ["Si", 0.125, 0.125, 0.1309], ["Si", 0.375, 0.375, 0.1309], ["Si", 0.125, 0.625, 0.1309], ["Si", 0.375, 0.875, 0.1309], ["Si", 0.625, 0.125, 0.1309], ["Si", 0.875, 0.375, 0.1309], ["Si", 0.625, 0.625, 0.1309], ["Si", 0.875, 0.875, 0.1309], ["Si", 0.9993, 0.0011, 0.0843], ["Si", 0.2489, 0.2513, 0.0883], ["Si", 0.0002, 0.5006, 0.0866], ["Si", 0.2491, 0.7522, 0.0843], ["Si", 0.5012, 0.9997, 0.0881], ["Si", 0.7544, 0.2487, 0.0844], ["Si", 0.497, 0.5038, 0.0906], ["Si", 0.7522, 0.7467, 0.0865], ["Si", 0.133, 0.3842, 0.044], ["Si", 0.3777, 0.1271, 0.0464], ["Si", 0.1241, 0.8781, 0.0373], ["Si", 0.3825, 0.6244, 0.0438], ["Si", 0.6211, 0.385, 0.0477], ["Si", 0.883, 0.1282, 0.0357], ["Si", 0.6255, 0.8762, 0.0447], ["Si", 0.8767, 0.6197, 0.0405], ["Si", 0.042, 0.2457, 0.9972], ["Si", 0.243, 0.0281, 0.9996], ["Si", 0.976, 0.7656, 0.9951], ["Si", 0.2776, 0.4864, 0.9988], ["Si", 0.4784, 0.2801, 0.007], ["Si", 0.7624, 0.9759, 0.9986], ["Si", 0.5239, 0.7324, 0.0007], ["Si", 0.7207, 0.5161, 0.9993], ["O", 0.6462, 0.4536, 0.7373], ["Hf", 0.6425, 0.3927, 0.5946], ["Hf", 0.8779, 0.3512, 0.5211], ["O", 0.2821, 0.7991, 0.4774], ["Hf", 0.1552, 0.4315, 0.5962], ["Hf", 0.9609, 0.2053, 0.8966], ["O", 0.5302, 0.5295, 0.5681], ["O", 0.8353, 0.0671, 0.6353], ["O", 0.271, 0.7751, 0.5745], ["Hf", 0.2408, 0.1205, 0.9089], ["La", 0.0781, 0.5269, 0.9008], ["O", 0.3622, 0.4443, 0.7128], ["O", 0.4491, 0.7681, 0.9586], ["O", 0.4765, 0.9747, 0.4851], ["O", 0.7835, 0.2253, 0.9144], ["O", 0.1876, 0.7203, 0.8645], ["O", 0.2964, 0.7387, 0.7427], ["O", 0.2707, 0.5347, 0.6326], ["O", 0.6484, 0.6482, 0.9815], ["Hf", 0.6891, 0.8662, 0.8432], ["Hf", 0.1588, 0.1708, 0.812], ["O", 0.6097, 0.2717, 0.8631], ["Hf", 0.653, 0.6607, 0.5321], ["Hf", 0.986, 0.0253, 0.5305], ["O", 0.2303, 0.0362, 0.8524], ["O", 0.9303, 0.5105, 0.6569], ["O", 0.5248, 0.2864, 0.5583], ["O", 0.6972, 0.7344, 0.7925], ["O", 0.0998, 0.3052, 0.6422], ["O", 0.153, 0.7334, 0.6705], ["La", 0.0502, 0.8901, 0.871], ["O", 0.9722, 0.3982, 0.5786], ["O", 0.5688, 0.9521, 0.7963], ["O", 0.4494, 0.684, 0.6459], ["Hf", 0.6241, 0.7193, 0.6721], ["O", 0.9912, 0.8818, 0.5746], ["Hf", 0.4168, 0.3184, 0.7554], ["O", 0.7007, 0.5507, 0.6384], ["O", 0.2959, 0.9937, 0.9522], ["O", 0.7308, 0.4858, 0.822], ["Hf", 0.8218, 0.8991, 0.6049], ["O", 0.9697, 0.9494, 0.4734], ["O", 0.5165, 0.6618, 0.7256], ["O", 0.6657, 0.8713, 0.638], ["Hf", 0.7675, 0.4389, 0.6906], ["O", 0.5416, 0.1887, 0.7445], ["O", 0.9943, 0.2734, 0.784], ["Hf", 0.3181, 0.6101, 0.693], ["O", 0.8402, 0.8532, 0.8846], ["O", 0.6184, 0.6097, 0.4562], ["O", 0.2908, 0.2614, 0.4837], ["O", 0.9602, 0.4641, 0.4806], ["O", 0.8726, 0.2776, 0.6838], ["O", 0.065, 0.6154, 0.588], ["O", 0.7337, 0.287, 0.4851], ["La", 0.4134, 0.6703, 0.8962], ["Hf", 0.385, 0.6318, 0.5868], ["O", 0.7411, 0.4406, 0.9555], ["O", 0.5469, 0.4883, 0.8901], ["Hf", 0.5817, 0.1364, 0.8105], ["O", 0.7957, 0.0004, 0.5503], ["O", 0.6213, 0.0277, 0.8667], ["O", 0.7491, 0.1853, 0.7922], ["Hf", 0.8008, 0.831, 0.7476], ["O", 0.2283, 0.5457, 0.9546], ["Hf", 0.8856, 0.5904, 0.6], ["O", 0.9074, 0.3678, 0.8662], ["O", 0.9291, 0.7543, 0.6394], ["O", 0.1422, 0.5535, 0.7213], ["Hf", 0.3762, 0.3622, 0.5274], ["O", 0.4603, 0.4512, 0.4798], ["O", 0.7473, 0.7621, 0.4887], ["O", 0.1425, 0.2579, 0.8725], ["O", 0.0139, 0.3071, 0.9502], ["Hf", 0.1158, 0.7946, 0.61], ["O", 0.98, 0.0993, 0.8413], ["Hf", 0.9902, 0.6501, 0.6986], ["O", 0.8507, 0.8542, 0.9832], ["Hf", 0.3528, 0.8885, 0.5272], ["Hf", 0.5982, 0.569, 0.7845], ["O", 0.1305, 0.1133, 0.4464], ["Hf", 0.7816, 0.7306, 0.9259], ["La", 0.0814, 0.3496, 0.7144], ["O", 0.2378, 0.2701, 0.7626], ["O", 0.0403, 0.5353, 0.8211], ["La", 0.6172, 0.105, 0.5326], ["O", 0.785, 0.6777, 0.7058], ["O", 0.1235, 0.627, 0.4515], ["O", 0.8337, 0.5834, 0.8975], ["O", 0.0548, 0.0549, 0.9183], ["O", 0.1854, 0.996, 0.5353], ["O", 0.7636, 0.5033, 0.5521], ["O", 0.8357, 0.0085, 0.7268], ["Hf", 0.4317, 0.3599, 0.8641], ["O", 0.9928, 0.7175, 0.9453], ["O", 0.5572, 0.2199, 0.9693], ["La", 0.6768, 0.0929, 0.6889], ["O", 0.9593, 0.1976, 0.511], ["O", 0.0418, 0.1274, 0.5868], ["O", 0.9082, 0.4848, 0.7392], ["O", 0.8398, 0.9238, 0.8048], ["O", 0.4566, 0.7022, 0.8116], ["O", 0.2949, 0.4856, 0.8663], ["La", 0.1858, 0.9211, 0.7145], ["Hf", 0.9253, 0.2307, 0.6206], ["O", 0.1906, 0.9654, 0.6338], ["O", 0.6279, 0.8662, 0.718], ["O", 0.7667, 0.7292, 0.5752], ["O", 0.65, 0.3189, 0.6531], ["O", 0.6287, 0.7528, 0.8896], ["O", 0.2589, 0.2794, 0.5751], ["O", 0.9829, 0.7886, 0.74], ["O", 0.7761, 0.2684, 0.5773], ["O", 0.6958, 0.0067, 0.9536], ["O", 0.3766, 0.3761, 0.9868], ["O", 0.3962, 0.2163, 0.9037], ["O", 0.3752, 0.9629, 0.733], ["Hf", 0.905, 0.4322, 0.8033], ["O", 0.4925, 0.7542, 0.5438], ["Hf", 0.6229, 0.1433, 0.9179], ["Hf", 0.7297, 0.4203, 0.8905], ["Hf", 0.2306, 0.0922, 0.5871], ["O", 0.6218, 0.1175, 0.4502], ["O", 0.4572, 0.4496, 0.7997], ["O", 0.4115, 0.2222, 0.8159], ["La", 0.2403, 0.6051, 0.8027], ["Hf", 0.9005, 0.0922, 0.7818], ["O", 0.4041, 0.0325, 0.5676], ["Hf", 0.4727, 0.8293, 0.7583], ["O", 0.0894, 0.0519, 0.7675], ["O", 0.1605, 0.1531, 0.9859], ["O", 0.2816, 0.5055, 0.5505]]}, "definitions": "The barrier for holes is the channel's valence edge less the insulator's, and that for electrons is the insulator's conduction edge less the channel's. By our own rule, the glass's valence edge passes over one filled level for every 20 anions, which in oxides usually puts it 0.2 to 0.7 eV under the highest, and with nitrogen can put it further. Its conduction edge passes over up to as many empty levels that are spread over fewer than ten atoms.", "run_times": ["r²SCAN and HSE06 on the channel's crystal in our DFT code (8 atoms): 26 s on 16 vCPUs (Intel Xeon).", "melt, quench and vibrations of the glass with PET-MAD, 6 runs (87 atoms): 775 to 842 s each on 4 vCPUs (Intel Xeon).", "r²SCAN relaxation of the glass in our DFT code, 6 runs (87 atoms): 113 to 552 s each on 16 vCPUs (AMD EPYC, Intel Xeon).", "levels of the glass in our DFT code, once with HSE06 and twice with dielectric-dependent PBE0, 6 runs (87 atoms): 281 to 565 s each on 16 vCPUs (AMD EPYC).", "melt and quench of the insulator on the channel with PET-MAD, 10 runs (220 atoms): 549 to 1,159 s each on 16 vCPUs (AMD EPYC).", "r²SCAN relaxation of the stack in our DFT code, 10 runs (220 atoms): 213 to 543 s each on 16 vCPUs (AMD EPYC, Intel Xeon)."]}